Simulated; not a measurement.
{"property": "adsorption energy", "adsorbate": "CO2", "adsorbate_name": "carbon dioxide", "adsorbate_formula": "CO2", "surface": "TiN(111), with a full layer of O in the places of the next N, and H on one O in three", "series": ["Adsorption of oxidants on TiN(111), with a full layer of O in the places of the next N, and H on one O in three, changing the oxidant", "Adsorption of CO2 on the metals, nitrides and oxides that meet in selective deposition, changing the surface", "Adsorption of CO2 on TiN(111), changing how the surface is ended"], "definition": "The energy of the slab with one adsorbate, less those of the relaxed clean slab and the free adsorbate, so that a negative one means binding. It has no zero-point, thermal or spin–orbit term.", "method": "Plane-wave PAW DFT, with a dipole correction and Gaussian smearing of 0.2 eV, extrapolated to none. r²SCAN+rVV10 relaxed the slabs at a cutoff of 570 eV with a shifted 2×2 mesh, and their energies are single points with a shifted 3×3 mesh. rev-vdW-DF2 and vdW-DF2 each relaxed the lowest structure and its references again, with no search of its own (so a looser form may be lower in it) and with the slab scaled to its own lattice, at 510 eV (570 for vdW-DF2). The free adsorbate is in a box, at Γ with 0.01 eV of smearing. The DFT code's cutoffs are the middle of a smooth edge, and its single points have its search for lower electronic states. The slab's runs have no spin.", "slab": "The slab was cut from the bulk crystal, with 7 atomic layers, of which 4 are Ti. The lowest 3 are held at the bulk's places. A held layer of O covers its back. Its cell has 48 Ti, 36 N, 24 O and 4 H, and one adsorbate on one side, which is 1.08 per nm².", "search": "The learned potential PET-MAD with D3 and another learned potential proposed poses from 208 starts and 24 further moves. DFT took a few steps in 10 trials, and went on to relax 3. The search was for the whole molecule, and didn't look for its reactions, whose products may lie much lower. Starts were put in contact, so a barrier may lie between the gas and a structure here.", "known_errors": "This sort of face wasn't checked against measurements. On others r²SCAN+rVV10 mostly bound small adsorbates too strongly, with mean errors of 23% for atoms, radicals and CO on bare metals, 31% for other molecules there and 41% on bare conducting compounds. Against the RPA on its own structures, on Cu, Ru, Mo and TiN, r²SCAN+rVV10 bound molecules more strongly by 0.42 eV on average (44%, in 38 cases), and atoms and radicals by 0.45 eV (12%, in 17). rev-vdW-DF2 did so by 21% and 13%. In 70 random cases, two searches that were at least as thorough as this one differed by over 0.05 eV in five (by up to 1.2 eV, or about 50%), and in a sixth only one of them found a minimum with the molecule whole. So a lower structure is missed in a few per cent or more. In 25 cases, 1.3 to 2 times the area moved the energy by 0.02 eV on average (1%), and 0.19 at most. On ten metallic faces two more held layers moved CO's and O's energies by 0.06 eV on average (2%), and by 0.13 at most.", "notes": ["The full, ordered layer is an idealised ending."], "adsorption_energy_eV": {"r²SCAN+rVV10": -0.45, "rev-vdW-DF2": -0.37, "vdW-DF2": -0.39}, "agreement": "The 3 functionals agree on the sign. They span 0.08 eV, or 18% of r²SCAN+rVV10's value.", "in_r²SCAN+rVV10": {"geometry": {"about": "A bond here is a distance within 0.4 Å of the sum of two covalent radii, or 0.3 Å with H.", "binding": "No atom of it is within bonding distance of the surface. It accepts 2 hydrogen bonds.", "hydrogen_bonds_ang": [{"surface O–H···O": 2.04}, {"surface O–H···O": 2.06}], "height_of_its_lowest_C_over_the_outermost_O_ang": 2.53, "its_most_changed_bonds_free_and_adsorbed_ang": {"C–O": [[1.16, 1.16], [1.16, 1.16]]}, "largest_move_in_the_slab_but_for_H_ang": {"Ti": 0.02}, "shortest_distance_to_its_periodic_images_ang": 8.03}, "parts_of_the_energy_eV": {"straining_the_slab": 0.01, "straining_the_adsorbate": 0.01, "joining_the_two_in_those_shapes": -0.47}, "rVV10's_term_within_the_whole_eV": -0.16, "bader_charges_e": {"net_on_the_adsorbate's_atoms": -0.01, "at_its_closest_bonds_before_and_after": {"surface H (which had bonds to 1 O)": [0.61, 0.63], "adsorbate O (which had bonds to 1 C)": [-1.17, -1.19]}}, "dipole_of_the_free_adsorbate_debye": 0.0, "work_function_clean_and_covered_eV": [3.53, 3.54], "d_band_centre_of_the_clean_site_from_the_fermi_level_eV": {"Ti": 0.76}, "vibrations": {"about": "Harmonic and unscaled. The slab is fixed. Modes against the surface are rough, and those under 100 cm⁻¹ aren't listed.", "free_per_cm": [2416, 1361, 668, 668], "adsorbed_per_cm": [2413, 1363, 646, 645, 143, 102], "change_of_zero_point_energy_on_adsorption_eV": 0.02}, "other_relaxed_structures": [{"binding": "It has become CHO3 (with OH from the slab, bonded to the surface's Ti). Within the slab 3 Ti–O bonds opened.", "energy_from_the_same_zero_eV": 0.06}], "structure": {"about": "In Å, from the slab's nearest atom, with z along the outward normal.", "cell_ang": [[10.347, 0.0, 0.0], [-5.174, 8.961, 0.0], [0.0, 0.0, 27.0]], "adsorbate": ["O -0.68 1.16 1.54", "C -1.26 2.17 1.50", "O -1.84 3.17 1.54"], "nearest_atoms_of_the_slab": ["H 0.00 0.00 0.00", "H -2.52 4.36 0.00", "O 0.04 -0.05 -0.96", "O -2.55 4.43 -0.96", "O -2.54 1.45 -1.05", "O 0.03 2.93 -1.05", "Ti -1.65 2.87 -2.10", "Ti -1.76 -0.05 -2.09", "Ti 0.94 1.51 -2.08", "O -2.55 -1.54 -1.06"]}}, "as_the_other_functionals_relaxed_it": {"rev-vdW-DF2": {"lattice_longer_by_percent": 0.1, "distance_from_its_C_to_Ti_ang": 3.77}, "vdW-DF2": {"lattice_longer_by_percent": 2.5, "distance_from_its_C_to_Ti_ang": 3.83}}, "orbital_levels_from_the_vacuum_eV": {"about": "An empty level within 1.2 eV of the vacuum is left out.", "r²SCAN+rVV10": {"free_adsorbate": {"highest_filled": -9.39}}}, "runs_below": "They are those on the slab with its adsorbate, and any that ran out of memory. The references' had like inputs, and are left out with their warnings. The first steps were stopped after six on purpose, which the DFT code can call a failure.", "run_times": ["relaxations with a learned potential, and not DFT (115 atoms): 24 s on one shared H100.", "search for poses with the learned potential PET-MAD-S 1.6.0 and D3 (115 atoms): 504 s on 16 vCPUs (Intel Xeon).", "r²SCAN+rVV10 first steps from several poses in the DFT code, 3 runs (115 atoms): 584 to 1,737 s each on 8 vCPUs (Intel Xeon).", "r²SCAN+rVV10 relaxation (115 atoms): 522 s on 8 vCPUs (Intel Xeon).", "r²SCAN+rVV10 forces at displaced structures, for vibrations, in the DFT code (115 atoms): 1,617 s on 8 vCPUs (Intel Xeon).", "r²SCAN+rVV10 single point, 2 runs (115 atoms): 458 to 504 s each on 8 vCPUs (AMD EPYC).", "rev-vdW-DF2 relaxation (115 atoms): 553 s on 8 vCPUs (Intel Xeon).", "rev-vdW-DF2 single point (115 atoms): 115 s on 8 vCPUs (AMD EPYC).", "vdW-DF2 relaxation (115 atoms): 413 s on 8 vCPUs (AMD EPYC).", "vdW-DF2 single point (115 atoms): 246 s on 8 vCPUs (AMD EPYC)."]}